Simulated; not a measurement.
{"formula": "Zn3In2Se6", "space_group": "R3", "property": "lattice thermal conductivity", "of": {"temperature_K": 300}, "method": {"name": "the phonons' Boltzmann equation with three-phonon, four-phonon and isotope scattering, and wave-like tunnelling between branches, on forces from r²SCAN+rVV10", "program": "The DFT code, phono3py 4.13 and FourPhonon 1.3, with our own scripts for the force constants", "known_error": "In our test of r²SCAN near 300 K on 44 crystals that are bonded in three dimensions, it lay typically 13% above single crystals' measured values and 50% above polycrystals', and one in ten was off by a factor of 2."}, "notes": ["The crystal is taken as perfectly ordered, and any mixing of its elements on one kind of site, as in a solid solution, would usually lower the conductivity, and greatly if their masses differ widely.", "The conductivity is a mean over directions, for the perfect lattice as it is at 0 K, whether or not that survives to this temperature.", "The force constants were fitted to the forces in 128 randomly displaced supercells, with Born charges found by perturbation theory with r²SCAN.", "The strongest bonds set the cubic forces' share, which says little of a loosely held atom.", "The carriers' medians are weighted by the heat that each mode carries, and that of the free path needn't be the product of the other two. These medians follow whichever modes still carry the heat, so more scattering can raise them.", "Branches are counted from the lowest at each wavevector.", "The phonons' mesh has 729 wavevectors, and a listed mode's share of the heat is that of all its equivalent wavevectors together. The modes nearest Γ also stand for the longer waves that the mesh misses, so their shares, and those of the lowest frequencies, depend on the mesh.", "Tunnelling between branches is in the conductivity, and is left out of the shares of the heat and of the medians.", "An element's sites are numbered in the order in which the structure lists them.", "Wavevectors q are in the reciprocal axes of the conventional cell.", "The remaining notes are on the crystal's structure and ground state.", "The gap in r²SCAN+rVV10 is typically 20 to 30% too narrow, by our tests."], "values": {"conductivity_W_per_m_K": 4.3, "conductivity_by_axis_W_per_m_K": {"a": 4.3, "b": 4.3, "c": 4.3}, "isotopically_pure_conductivity_W_per_m_K": 4.3, "conductivity_in_100_nm_grains_W_per_m_K": 2.2, "conductivity_by_axis_within_one_100_nm_grain_W_per_m_K": {"a": 2.2, "b": 2.2, "c": 2.1}, "frequency_below_which_heat_is_carried_in_100_nm_grains_cm-1": {"50%": 40, "90%": 73}, "percent_of_heat_by_the_lowest_three_branches_in_100_nm_grains": 72, "lattice_thermal_diffusivity_mm2_per_s": 2.7, "isochoric_heat_capacity_MJ_per_m3_K": 1.57, "heat_carriers": {"median_free_path_nm": 110, "median_speed_km_per_s": 1.8, "median_lifetime_ps": 46, "percent_of_heat_capacity_that_carries_half_the_heat": 0.65}, "frequency_below_which_heat_is_carried_cm-1": {"50%": 30, "90%": 59}, "percent_of_heat_by_frequency_cm-1": {"0 to 20": 21, "20 to 30": 32, "30 to 40": 17, "40 to 50": 15, "50 to 60": 6, "60 to 70": 4, "70 to 80": 3, "over 80": 3}, "percent_of_heat_by_branch": {"1": 29, "2": 32, "3": 24, "4": 5, "5": 2, "6": 2, "7 to 33": 7}, "modes_that_carry_the_most_heat": [{"branch": 3, "at": "q = (1/9, 0, 0)", "equivalent_wavevectors": 6, "frequency_cm-1": 23, "speed_km_per_s": 3.6, "lifetime_ps": 94, "percent_of_heat": 6.5}, {"branch": 1, "at": "q = (1/9, 0, 0)", "equivalent_wavevectors": 6, "frequency_cm-1": 12, "speed_km_per_s": 1.9, "lifetime_ps": 210, "percent_of_heat": 4.4}, {"branch": 3, "at": "q = (1/9, 0, 1/3)", "equivalent_wavevectors": 6, "frequency_cm-1": 30, "speed_km_per_s": 3.4, "lifetime_ps": 71, "percent_of_heat": 3.8}, {"branch": 2, "at": "q = (1/9, 0, 0)", "equivalent_wavevectors": 6, "frequency_cm-1": 13, "speed_km_per_s": 2.0, "lifetime_ps": 180, "percent_of_heat": 3.7}, {"branch": 3, "at": "q = (0, 1/9, 1/3)", "equivalent_wavevectors": 6, "frequency_cm-1": 30, "speed_km_per_s": 3.4, "lifetime_ps": 66, "percent_of_heat": 3.5}, {"branch": 3, "at": "q = (0, 0, 1/3)", "equivalent_wavevectors": 2, "frequency_cm-1": 24, "speed_km_per_s": 4.1, "lifetime_ps": 75, "percent_of_heat": 2.3}, {"branch": 1, "at": "q = (0, 1/9, 1/3)", "equivalent_wavevectors": 6, "frequency_cm-1": 16, "speed_km_per_s": 1.9, "lifetime_ps": 140, "percent_of_heat": 2.3}, {"branch": 1, "at": "q = (1/9, 0, 1/3)", "equivalent_wavevectors": 6, "frequency_cm-1": 16, "speed_km_per_s": 1.9, "lifetime_ps": 130, "percent_of_heat": 2.2}], "heat_capacity_weighted_anharmonic_linewidth_percent_of_frequency": 1.4, "cubic_forces_at_classical_thermal_displacements_percent_of_harmonic": 20, "four_phonon_percent_of_heat_carrying_phonons_scattering": 9, "tunnelling_percent_of_conductivity": 2}, "structure": {"cell": {"a": 6.956, "c": 19.848}, "sites": [["Zn", "9b", 0.0016, 0.3139, 0], ["In", "3a", 0, 0, 0.1632], ["In", "3a", 0, 0, 0.4964], ["Se", "3a", 0, 0, 0.2957], ["Se", "3a", 0, 0, 0.6279], ["Se", "3a", 0, 0, 0.9503], ["Se", "9b", 0.0363, 0.3699, 0.456]], "relaxed_in": "r²SCAN+rVV10", "starting_structure": "a calculated one, made by putting other elements into a structure from the Materials Project or the Crystallography Open Database and relaxing it with the learned potential PET-OMat"}, "ground_state": {"method": "r²SCAN+rVV10", "program": "dft", "energy_above_hull_meV_per_atom": 19, "magnetic_order": "none"}, "notes_on_the_results": {"notes": ["The conductivity would be 10% higher without four-phonon scattering, and 1% lower in the relaxation-time approximation.", "Our own correction for the longest sound waves, which phono3py's mesh samples poorly, gives 15% of the conductivity.", "The grains' walls are taken to scatter every phonon. The conductivity in grains includes 0.09 W/(m K) of tunnelling, which was calculated again with the walls' scattering added to the modes' widths. The values by axis within one grain include tunnelling.", "By the fitted force constants, the lowest optical mode at Γ is 46 cm⁻¹, moving the atoms mostly perpendicular to c, with 47% of its kinetic energy on Se (23% on Se4 and 13% on Se3), 26% on In (14% on In1 and 12% on In2) and 26% on Zn; and the lowest mode of the waves that double the cell, at q = (0, 0, 3/2), is 34 cm⁻¹, moving the atoms mostly perpendicular to c, with 52% of its kinetic energy on Se (28% on Se4 and 11% on Se3), 25% on In (13% on In2 and 12% on In1) and 23% on Zn. Under 40 cm⁻¹ the fit can be off by tens of cm⁻¹, and can hide a weak instability. A mode can be low because its atoms are heavy, so these shares needn't show which atom is held most loosely.", "A separate calculation of its harmonic spectrum, by frozen waves, found no imaginary mode at its own wavevectors."]}, "run_times": {"this_property": ["Drawing of randomly displaced supercells: 2 s on 4 vCPUs (AMD EPYC).", "r²SCAN+rVV10 single point, 132 runs: from 10 s (33 atoms, 9 k-points) to 35 s (55 atoms, 9 k-points) on 16 vCPUs, summing to 38 min.", "r²SCAN DFPT permittivity and Born charges with their ground state (11 atoms, 98 k-points, further k-points of its own for the field's response): 61 s on 16 vCPUs (AMD EPYC).", "phono3py and FourPhonon, phonon Boltzmann transport with three-phonon scattering and randomly sampled four-phonon processes, after a fit of force constants to given forces (11 atoms, 729 three-phonon q-points): 3.6 min on 16 vCPUs (AMD EPYC).", "Together these used 11 vCPU-hours."]}}